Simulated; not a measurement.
{"formula": "ZnS", "space_group": "P6_3mc", "property": "lattice thermal conductivity", "of": {"temperature_K": 300}, "method": {"name": "the phonons' Boltzmann equation with three-phonon, four-phonon and isotope scattering, and wave-like tunnelling between branches, on forces from r²SCAN", "program": "The DFT code, phono3py 4.13 and FourPhonon 1.3, with our own scripts for the force constants", "known_error": "In our test of r²SCAN near 300 K on 44 crystals that are bonded in three dimensions, it lay typically 13% above single crystals' measured values and 50% above polycrystals', and one in ten was off by a factor of 2."}, "notes": ["The conductivity is a mean over directions, for the perfect lattice as it is at 0 K, whether or not that survives to this temperature.", "The force constants were fitted to the forces in 108 randomly displaced supercells, with Born charges found by perturbation theory with r²SCAN.", "The strongest bonds set the cubic forces' share, which says little of a loosely held atom.", "The carriers' medians are weighted by the heat that each mode carries, and that of the free path needn't be the product of the other two. These medians follow whichever modes still carry the heat, so more scattering can raise them.", "Branches are counted from the lowest at each wavevector.", "The phonons' mesh has 3,971 wavevectors, and a listed mode's share of the heat is that of all its equivalent wavevectors together. The modes nearest Γ also stand for the longer waves that the mesh misses, so their shares, and those of the lowest frequencies, depend on the mesh. The four-phonon rates are sampled at random, so the lifetime and share of a mode that is scattered mostly that way can be far off.", "The grains' walls are taken to scatter every phonon.", "Wavevectors q are in the reciprocal axes of the conventional cell.", "The remaining notes are on the crystal's structure and ground state.", "The gap in r²SCAN is typically 20 to 30% too narrow, by our tests."], "values": {"conductivity_W_per_m_K": 37, "conductivity_by_axis_W_per_m_K": {"a": 36, "b": 36, "c": 38}, "isotopically_pure_conductivity_W_per_m_K": 41, "conductivity_in_100_nm_grains_W_per_m_K": 11, "frequency_below_which_heat_is_carried_in_100_nm_grains_cm-1": {"50%": 75, "90%": 143}, "percent_of_heat_by_the_lowest_three_branches_in_100_nm_grains": 66, "lattice_thermal_diffusivity_mm2_per_s": 19, "isochoric_heat_capacity_MJ_per_m3_K": 1.91, "heat_carriers": {"median_free_path_nm": 390, "median_speed_km_per_s": 2.8, "median_lifetime_ps": 120, "percent_of_heat_capacity_that_carries_half_the_heat": 0.89}, "frequency_below_which_heat_is_carried_cm-1": {"50%": 52, "90%": 104}, "percent_of_heat_by_frequency_cm-1": {"0 to 20": 8, "20 to 40": 29, "40 to 60": 23, "60 to 80": 23, "80 to 100": 7, "100 to 120": 2, "120 to 140": 4, "over 140": 4}, "percent_of_heat_by_branch": {"1": 29, "2": 30, "3": 25, "4": 4, "5": 10, "6": 1, "7 to 12": 0}, "modes_that_carry_the_most_heat": [{"branch": 3, "at": "q = (1/19, 0, 0)", "equivalent_wavevectors": 6, "frequency_cm-1": 29, "speed_km_per_s": 5.5, "lifetime_ps": 570, "percent_of_heat": 6.7}, {"branch": 3, "at": "q = (1/19, 0, 1/11)", "equivalent_wavevectors": 12, "frequency_cm-1": 39, "speed_km_per_s": 5.3, "lifetime_ps": 280, "percent_of_heat": 5.4}, {"branch": 1, "at": "q = (1/19, 0, 1/11)", "equivalent_wavevectors": 12, "frequency_cm-1": 20, "speed_km_per_s": 2.7, "lifetime_ps": 480, "percent_of_heat": 2.4}, {"branch": 2, "at": "q = (1/19, 0, 0)", "equivalent_wavevectors": 6, "frequency_cm-1": 15, "speed_km_per_s": 2.8, "lifetime_ps": 780, "percent_of_heat": 2.4}, {"branch": 2, "at": "q = (1/19, 0, 1/11)", "equivalent_wavevectors": 12, "frequency_cm-1": 23, "speed_km_per_s": 3.3, "lifetime_ps": 270, "percent_of_heat": 2.1}, {"branch": 3, "at": "q = (1/19, 1/19, 1/11)", "equivalent_wavevectors": 12, "frequency_cm-1": 56, "speed_km_per_s": 5.1, "lifetime_ps": 120, "percent_of_heat": 1.8}, {"branch": 2, "at": "q = (1/19, 1/19, 1/11)", "equivalent_wavevectors": 12, "frequency_cm-1": 30, "speed_km_per_s": 2.9, "lifetime_ps": 370, "percent_of_heat": 1.8}, {"branch": 3, "at": "q = (1/19, 0, 2/11)", "equivalent_wavevectors": 12, "frequency_cm-1": 62, "speed_km_per_s": 5.4, "lifetime_ps": 110, "percent_of_heat": 1.7}], "heat_capacity_weighted_anharmonic_linewidth_percent_of_frequency": 1.8, "cubic_forces_at_classical_thermal_displacements_percent_of_harmonic": 20, "four_phonon_percent_of_heat_carrying_phonons_scattering": 21, "tunnelling_percent_of_conductivity": 0}, "measured": ["Measured on ZnS (phase not stated): thermal conductivity 0.26 W/(cm K) (300 K).", "Measured on ZnS (wurtzite, P63mc): thermal conductivity 27 W/(m K) (in the basal plane).", "Measured on ZnS (zincblende, F-43m): thermal conductivity 26.4 W/(m K) (273 K, mineral).", "Measured on ZnS (phase not stated): thermal conductivity 0.27 W/(cm K) (300 K, pulse method).", "Measured on ZnS (sphalerite, F-43m): thermal conductivity 26.6 W/(m K) (single crystal, 273 K).", "Measured on ZnS (F-43m): thermal conductivity 27 W/(m K) (m-ZnS grade)."], "structure": {"cell": {"a": 3.806, "c": 6.245}, "sites": [["Zn", "2b", "1/3", "2/3", 0], ["S", "2b", "1/3", "2/3", 0.3743]], "relaxed_in": "r²SCAN", "starting_structure": "a measured one from the Crystallography Open Database"}, "ground_state": {"method": "r²SCAN", "program": "dft", "energy_above_hull_meV_per_atom": 0, "magnetic_order": "none"}, "notes_on_the_results": {"notes": ["The conductivity would be 29% higher without four-phonon scattering, and 2% lower in the relaxation-time approximation.", "Our own correction for the longest sound waves, which phono3py's mesh samples poorly, gives 11% of the conductivity.", "By the fitted force constants, the lowest optical mode at Γ is 72 cm⁻¹, moving the atoms mostly perpendicular to c, with 75% of its kinetic energy on Zn and 25% on S; and the lowest mode of the waves that double the cell, at A, is 57 cm⁻¹, moving the atoms mostly perpendicular to c, with 72% of its kinetic energy on Zn and 28% on S.", "A separate calculation of its harmonic spectrum, by frozen waves, found no imaginary mode at its own wavevectors."]}, "run_times": {"this_property": ["Drawing of randomly displaced supercells: 1 s on 4 vCPUs (AMD EPYC).", "r²SCAN single point, 98 runs: from 8 s (16 atoms, 3×3×3 k-mesh) to 22 s (28 atoms, 18 k-points) on 4 vCPUs (AMD EPYC), summing to 22 min.", "r²SCAN single point, 14 runs: from 6 s (32 atoms, 18 k-points) to 16 s (32 atoms, 36 k-points) on 16 vCPUs (AMD EPYC), summing to 2.4 min.", "r²SCAN DFPT permittivity and Born charges with their ground state (4 atoms, 245 k-points, further k-points of its own for the field's response): 11 s on 4 vCPUs (Intel Xeon 6975P-C).", "phono3py and FourPhonon, phonon Boltzmann transport with three-phonon scattering and randomly sampled four-phonon processes, after a fit of force constants to given forces (4 atoms, 3,971 three-phonon q-points): 3.5 min on 16 vCPUs (AMD EPYC).", "Together these used 3.0 vCPU-hours."]}}